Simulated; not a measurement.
{"material": "amorphous SiO₂/largely crystalline HfO₂ with an oxide layer of 75% Ti and 25% Ga", "family": "dipole layers between amorphous silica and largely crystalline hafnia", "design": {"dopant": "Ga", "codopant": "Ti", "share": 75}, "added_cations_1e14_per_cm2": {"Ga": 1.81, "Ti": 5.44}, "method": "Learned potentials made this structure. NEP89 quenched the two films, and PET-MAD relaxed them, and then, with every mass set to 25 u, melted the middle of the stack at 5000 K, held it at 3200 K for 4.5 ps, cooled it to 1400 K in 9 ps and then to 100 K, and relaxed it. r²SCAN at 500 eV (PAW, Γ point, dipole correction) then relaxed it for up to 12 steps, towards 0.12 eV/Å. Atoms tagged 0 stayed where the potentials put them, and those tagged 2 moved as one body. The undoped stacks' and crystalline oxides' values were calculated beforehand in the DFT code, with the same PAW files. A threshold shift is the vacuum step of a blank, which is the same stack with a layer of HfO₂, less this stack's.", "check_against_measurements": "This method missed its check: for six elements, differences between mean shifts were 0.32 V off, where 0.25 was allowed and predicting no change gives 0.44. That supports a large change's direction, and not its size. The other quantities are unchecked. No measured shift was compared for Ga. Measured with Ti alone, in other stacks: about +0.25 V for 1 nm of its oxide (Maeng et al., Applied Physics Letters 96, 082905, 2010).", "limits": "There is no silicon channel, gate metal or fixed charge, and the layer was put at the interface by hand. The potentials have no explicit long-range electrostatics. PET-MAD's energies favour large dipoles more than r²SCAN's do, so it probably exaggerates differences between layers. The slab's free faces can set its gap. The melt's height is fixed by an assumed volume for each oxide, which the added thickness mostly repeats.", "note": "This is one small glass. Its step scatters from glass to glass by 0.6 to 1.2 V, depending on the layer, so only the mean of many is a prediction. A state's shares are as the DFT code divides it among the atoms, and another division would give other shares.", "zero_of_the_shifts": "The blank only adds HfO₂ to HfO₂, which should shift nothing, yet its vacuum step lies 0.26 ± 0.05 V from that of the stack with no layer, for an unknown cause. So the zero of these shifts is unsure by about that much, and those from the blank were mostly more negative than the measured ones.", "threshold_shift_of_all_cells_V": {"mean": 0.003, "standard_error": 0.065, "cells": 126, "mean_from_the_stack_with_no_layer": 0.259}, "r2SCAN": {"vacuum_step_hafnia_less_silica_eV": -1.643, "slab_gap_eV": 3.119, "highest_filled_state_shares": {"O": 0.94, "Si": 0.0, "Hf": 0.02, "Ga": 0.02, "Ti": 0.02}, "lowest_empty_state_shares": {"O": 0.2, "Si": 0.0, "Hf": 0.02, "Ga": 0.01, "Ti": 0.76}, "threshold_shift_V": 0.26, "largest_force_left_eV_per_angstrom": 0.078, "dopants": {"Ga": {"effective_coordination_number": 3.81, "oxygen_bond_angstrom": 1.868, "share_of_its_oxygens_on_Si": 0.25, "share_of_its_oxygens_on_Hf": 0.5}, "Ti": {"effective_coordination_number": 4.47, "oxygen_bond_angstrom": 1.882, "share_of_its_oxygens_on_Si": 0.26, "share_of_its_oxygens_on_Hf": 0.57}}, "Si_O_Si_bridges": 44, "oxygens_on_one_Si": 8, "O_O_bonds": 0}, "structure_from_the_learned_potentials": {"cell_angstrom": [10.5, 10.5, 29.0], "elements": "O O O O O O O O Si O Si O O O Si O Si O O Si O Si O O Si Si Si O O O Si O O O Si O Si O O O Si O O O O O O O O Si Si Si Si O Si O O O O Si O O Si O Si O Si O O O Si Si Hf O O Hf Hf O O O O Hf O O O O O Hf O Hf O O O O Hf O O Hf O Hf O Hf O O O O O O Hf O O O O Hf Hf Hf O Hf O O Hf O O O Hf O Hf O O O Hf Hf O O Hf O Hf O O O Hf O Hf O O Ga O Ti O O O Ti Ti Ti Ti O O Ti O O O O O O O Ga O", "tags": "00101010110110110010100000011110010101010110100010100010111100111010101121212222121221211112112121121212221122221211212211212212212211211112121111111111111111111111111", "positions_angstrom": [[5.346, 7.885, 5.627], [6.791, 5.822, 6.028], [9.49, 9.116, 13.194], [0.037, 2.566, 6.843], [5.607, 5.977, 11.695], [3.437, 4.273, 8.262], [7.495, 4.576, 12.887], [1.665, 0.792, 5.875], [3.358, 8.768, 11.264], [8.475, 1.906, 10.425], [1.586, 2.216, 6.637], [7.502, 5.04, 10.225], [10.375, 8.331, 10.943], [2.336, 8.826, 7.373], [7.667, 0.629, 9.753], [1.829, 3.554, 10.132], [7.77, 0.373, 6.476], [4.191, 5.452, 6.004], [5.871, 3.346, 11.254], [1.474, 7.513, 7.85], [6.155, 0.8, 10.34], [8.383, 5.905, 6.297], [7.542, 0.557, 8.071], [5.347, 9.317, 7.824], [9.937, 8.491, 6.087], [5.214, 8.133, 8.938], [2.143, 9.734, 6.012], [10.332, 3.262, 11.755], [4.674, 8.486, 12.155], [3.825, 8.469, 9.737], [9.578, 9.574, 11.64], [5.153, 6.782, 8.023], [8.458, 3.424, 8.162], [3.35, 9.995, 14.305], [2.932, 2.97, 9.077], [2.707, 10.225, 11.525], [5.375, 6.476, 6.426], [6.975, 7.862, 12.882], [8.534, 5.994, 7.922], [2.268, 7.706, 11.82], [9.028, 3.075, 6.664], [6.492, 3.075, 14.882], [10.042, 4.77, 9.576], [8.937, 9.77, 6.177], [0.797, 5.707, 11.536], [9.098, 7.178, 5.55], [3.725, 9.862, 5.571], [1.899, 6.135, 7.07], [8.356, 9.85, 10.542], [8.52, 4.809, 9.033], [5.924, 7.572, 11.692], [2.922, 4.879, 6.831], [5.168, 9.394, 6.195], [10.449, 7.977, 7.542], [6.784, 7.934, 14.497], [0.84, 8.941, 5.308], [6.307, 7.97, 10.14], [10.211, 0.59, 11.81], [5.364, 8.48, 15.153], [9.356, 1.981, 11.822], [6.382, 10.398, 5.762], [2.355, 1.893, 8.024], [1.026, 7.2, 10.92], [4.039, 2.179, 9.895], [7.852, 3.475, 14.054], [8.192, 1.866, 5.968], [5.184, 1.925, 10.991], [2.261, 3.598, 6.039], [1.537, 7.098, 9.395], [8.988, 4.465, 5.813], [0.529, 4.297, 10.742], [6.621, 4.716, 11.548], [3.976, 2.35, 23.267], [7.086, 0.604, 20.007], [2.687, 4.103, 23.637], [5.663, 5.733, 18.996], [1.31, 4.102, 22.167], [0.188, 9.352, 21.87], [7.968, 5.845, 21.676], [7.962, 9.347, 21.676], [6.902, 2.879, 17.674], [3.972, 9.35, 23.267], [1.367, 1.816, 19.045], [5.441, 5.851, 21.869], [5.127, 7.6, 23.688], [6.77, 4.304, 20.026], [2.714, 9.35, 21.684], [3.221, 5.227, 16.413], [9.505, 7.806, 16.669], [0.253, 3.543, 18.45], [9.359, 7.602, 19.738], [7.932, 7.598, 23.628], [9.378, 1.881, 18.389], [0.43, 2.623, 16.587], [1.31, 7.603, 22.169], [6.802, 7.336, 20.014], [2.682, 0.6, 23.638], [3.099, 8.909, 19.231], [4.169, 7.136, 19.342], [3.978, 5.85, 23.265], [9.277, 3.893, 19.837], [6.561, 4.101, 22.162], [3.213, 6.716, 14.963], [10.373, 7.602, 23.692], [5.128, 4.1, 23.689], [2.684, 7.603, 23.64], [1.446, 9.492, 18.264], [1.448, 4.145, 20.139], [9.221, 9.35, 23.26], [2.718, 5.854, 21.683], [0.19, 2.352, 21.871], [5.437, 9.352, 21.872], [4.124, 4.502, 19.769], [9.223, 2.351, 23.26], [8.771, 5.887, 16.131], [0.302, 0.636, 17.538], [5.124, 0.601, 23.691], [3.109, 2.681, 19.532], [7.931, 0.603, 23.624], [10.371, 0.601, 23.688], [0.178, 7.883, 18.266], [6.625, 9.202, 17.944], [7.934, 4.103, 23.637], [7.725, 9.161, 15.108], [6.554, 0.602, 22.159], [7.965, 2.359, 21.676], [7.84, 9.208, 19.448], [0.193, 5.853, 21.876], [10.375, 4.099, 23.69], [2.346, 1.061, 16.537], [1.308, 0.602, 22.167], [9.222, 5.849, 23.262], [1.574, 4.681, 15.215], [5.068, 5.004, 17.171], [6.557, 7.602, 22.158], [3.633, 0.342, 19.308], [2.54, 5.78, 19.467], [1.908, 1.933, 13.815], [10.127, 5.575, 18.052], [2.716, 2.348, 21.685], [8.561, 5.768, 19.633], [5.438, 2.352, 21.871], [7.792, 2.446, 19.435], [10.199, 10.393, 15.769], [2.297, 4.163, 17.961], [1.274, 6.491, 14.699], [3.689, 3.32, 15.688], [1.904, 2.756, 15.425], [4.576, 1.467, 12.422], [4.376, 2.345, 18.04], [8.466, 2.202, 13.182], [5.609, 2.941, 16.482], [3.266, 8.591, 15.427], [3.876, 0.658, 17.372], [9.835, 8.852, 14.99], [9.515, 9.752, 18.489], [2.152, 6.711, 17.618], [3.048, 0.719, 13.032], [7.192, 6.549, 15.182], [8.816, 4.138, 15.167], [1.378, 8.376, 15.215], [7.507, 5.834, 17.938], [9.995, 6.655, 14.562], [3.76, 9.191, 17.182], [1.578, 7.569, 20.02], [6.354, 9.748, 16.281], [5.415, 0.853, 16.275]]}, "structure_after_r2SCAN": {"cell_angstrom": [10.5, 10.5, 29.0], "elements": "O O O O O O O O Si O Si O O O Si O Si O O Si O Si O O Si Si Si O O O Si O O O Si O Si O O O Si O O O O O O O O Si Si Si Si O Si O O O O Si O O Si O Si O Si O O O Si Si Hf O O Hf Hf O O O O Hf O O O O O Hf O Hf O O O O Hf O O Hf O Hf O Hf O O O O O O Hf O O O O Hf Hf Hf O Hf O O Hf O O O Hf O Hf O O O Hf Hf O O Hf O Hf O O O Hf O Hf O O Ga O Ti O O O Ti Ti Ti Ti O O Ti O O O O O O O Ga O", "tags": "00101010110110110010100000011110010101010110100010100010111100111010101121212222121221211112112121121212221122221211212211212212212211211112121111111111111111111111111", "positions_angstrom": [[5.346, 7.885, 5.627], [6.791, 5.822, 6.028], [9.619, 9.079, 13.017], [0.037, 2.566, 6.843], [5.652, 5.959, 11.74], [3.437, 4.273, 8.262], [7.706, 4.52, 12.702], [1.665, 0.792, 5.875], [3.386, 8.729, 11.242], [8.531, 1.899, 10.361], [1.586, 2.216, 6.637], [7.425, 5.081, 10.129], [10.397, 8.292, 10.769], [2.336, 8.826, 7.373], [7.693, 0.635, 9.72], [1.826, 3.564, 10.108], [7.77, 0.373, 6.476], [4.191, 5.452, 6.004], [5.889, 3.354, 11.228], [1.474, 7.513, 7.85], [6.186, 0.819, 10.294], [8.383, 5.905, 6.297], [7.542, 0.557, 8.071], [5.347, 9.317, 7.824], [9.937, 8.491, 6.087], [5.214, 8.133, 8.938], [2.143, 9.734, 6.012], [10.385, 3.232, 11.739], [4.699, 8.427, 12.126], [3.822, 8.416, 9.721], [9.646, 9.55, 11.481], [5.153, 6.782, 8.023], [8.458, 3.424, 8.162], [3.51, 9.958, 14.165], [2.932, 2.97, 9.077], [2.767, 10.205, 11.415], [5.375, 6.476, 6.426], [7.122, 7.894, 12.697], [8.534, 5.994, 7.922], [2.253, 7.716, 11.813], [9.028, 3.075, 6.664], [6.627, 3.072, 14.629], [10.016, 4.793, 9.628], [8.937, 9.77, 6.177], [0.855, 5.696, 11.54], [9.098, 7.178, 5.55], [3.725, 9.862, 5.571], [1.899, 6.135, 7.07], [8.374, 9.838, 10.468], [8.52, 4.809, 9.033], [5.969, 7.549, 11.638], [2.922, 4.879, 6.831], [5.168, 9.394, 6.195], [10.449, 7.977, 7.542], [6.992, 7.887, 14.313], [0.84, 8.941, 5.308], [6.328, 7.966, 10.101], [10.33, 0.545, 11.614], [5.56, 8.393, 14.954], [9.457, 1.917, 11.721], [6.382, 10.398, 5.762], [2.355, 1.893, 8.024], [1.05, 7.174, 10.872], [4.034, 2.187, 9.909], [8.022, 3.411, 13.868], [8.192, 1.866, 5.968], [5.223, 1.933, 10.955], [2.261, 3.598, 6.039], [1.598, 7.04, 9.373], [8.988, 4.465, 5.813], [0.545, 4.296, 10.744], [6.663, 4.711, 11.498], [4.261, 2.266, 22.944], [7.359, 0.532, 19.702], [2.972, 4.019, 23.314], [5.924, 5.655, 18.681], [1.596, 4.018, 21.845], [0.474, 9.268, 21.548], [8.253, 5.761, 21.354], [8.248, 9.263, 21.353], [7.119, 2.796, 17.391], [4.258, 9.266, 22.945], [1.603, 1.765, 18.746], [5.727, 5.767, 21.547], [5.412, 7.516, 23.366], [7.037, 4.234, 19.714], [3.0, 9.266, 21.362], [3.447, 5.176, 16.071], [9.699, 7.749, 16.427], [0.495, 3.493, 18.163], [9.632, 7.541, 19.441], [8.218, 7.515, 23.306], [9.618, 1.819, 18.101], [0.625, 2.586, 16.313], [1.595, 7.519, 21.846], [7.084, 7.238, 19.691], [2.967, 0.516, 23.316], [3.366, 8.848, 18.934], [4.44, 7.067, 19.021], [4.264, 5.766, 22.942], [9.533, 3.831, 19.541], [6.847, 4.018, 21.84], [3.434, 6.646, 14.614], [10.658, 7.519, 23.37], [5.414, 4.017, 23.367], [2.97, 7.519, 23.318], [1.702, 9.436, 17.987], [1.726, 4.074, 19.824], [9.506, 9.266, 22.937], [3.003, 5.77, 21.361], [0.476, 2.268, 21.548], [5.722, 9.268, 21.55], [4.388, 4.425, 19.438], [9.508, 2.267, 22.938], [9.012, 5.826, 15.859], [0.535, 0.577, 17.265], [5.41, 0.518, 23.369], [3.351, 2.604, 19.23], [8.216, 0.519, 23.302], [10.656, 0.517, 23.366], [0.447, 7.82, 17.971], [6.85, 9.158, 17.684], [8.219, 4.02, 23.315], [7.925, 9.106, 14.926], [6.839, 0.518, 21.837], [8.25, 2.275, 21.354], [8.108, 9.134, 19.145], [0.479, 5.769, 21.553], [10.661, 4.016, 23.368], [2.534, 1.029, 16.245], [1.593, 0.518, 21.844], [9.508, 5.765, 22.94], [1.761, 4.658, 14.913], [5.291, 4.939, 16.857], [6.842, 7.518, 21.836], [3.866, 0.297, 18.999], [2.816, 5.709, 19.137], [1.96, 1.9, 13.566], [10.409, 5.536, 17.771], [3.002, 2.264, 21.363], [8.83, 5.71, 19.328], [5.724, 2.268, 21.549], [8.044, 2.377, 19.129], [10.458, 10.324, 15.507], [2.532, 4.124, 17.634], [1.49, 6.439, 14.328], [3.874, 3.263, 15.379], [2.068, 2.738, 15.156], [4.685, 1.43, 12.392], [4.581, 2.287, 17.724], [8.57, 2.068, 13.082], [5.795, 2.919, 16.233], [3.469, 8.496, 15.195], [4.069, 0.61, 17.053], [10.042, 8.778, 14.779], [9.777, 9.697, 18.211], [2.452, 6.679, 17.293], [3.14, 0.682, 12.907], [7.422, 6.483, 14.929], [9.018, 4.054, 14.956], [1.583, 8.275, 14.968], [7.77, 5.738, 17.629], [10.203, 6.618, 14.296], [4.004, 9.14, 16.916], [1.85, 7.489, 19.701], [6.531, 9.717, 16.037], [5.604, 0.807, 15.971]]}, "run_times": ["melt and quench of 2 cells with the learned potential PET-MAD, 64 runs (167 atoms): 2,525 to 5,817 s each on 4 vCPUs (AMD EPYC, Intel Xeon).", "r²SCAN relaxation, 128 runs (167 atoms): 104 to 1,191 s each on 16 vCPUs (AMD EPYC, Intel Xeon).", "HSE06 single point, 4 runs (167 atoms): 773 to 1,158 s each on 16 vCPUs (Intel Xeon)."]}